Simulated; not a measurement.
{"formula": "Ba6Mn5O16", "space_group": "Cmce", "property": "surface energy and band edges", "of": {"face": "(0 1 1)", "termination": "2 O (out of BaO2), with O at 0.73 Å, Ba at 0.85 Å, BaMn at 1.39 Å, O at 1.54 Å, Ba (out of BaO2) at 1.89 Å, 2 O at 2.14 Å, Ba at 2.38 Å, 2 O at 2.54 Å, BaO3 at 2.73 Å, MnO at 3.00 Å, MnO2 at 3.15 Å, Ba at 3.30 Å, Mn at 3.43 Å, 2 O at 3.62 Å, 2 Mn at 3.73 Å, 2 O at 3.85 Å, Mn at 4.05 Å, Ba at 4.17 Å, MnO2 at 4.32 Å, MnO at 4.47 Å, BaO3 at 4.74 Å, 2 O at 4.93 Å, Ba at 5.09 Å, 2 O at 5.33 Å and BaO2 at 5.53 Å beneath it as cut"}, "method": {"name": "r²SCAN+U (U = 1.7 eV on Mn) on a slab", "program": "dft"}, "notes": ["The cut isn't flat, but goes round some atoms.", "The cut breaks 26.2 Ba–O (2.65 to 3.27 Å) and 4.4 Mn–O (1.94 to 2.06 Å) bonds per nm², for the two new faces together.", "With a U, the d or f electrons at a face may have several states, and no other was sought.", "The slab is bare and stoichiometric. A learned potential (PET-OMat) chose its cut and starting positions, from which r²SCAN+U relaxed it, with its middle held.", "The remaining notes are on the crystal's structure and ground state.", "In our tests on oxides, the gap in r²SCAN with a U missed measured ones by 0.5 eV on average, and was about as often too wide as too narrow.", "r²SCAN+U can choose the wrong magnetic order, or give one to a crystal that really has none."], "caution": "The crystal's structure or ground state is in some doubt; see the notes after the results.", "structure": {"cell": {"a": 5.716, "b": 13.167, "c": 20.071}, "sites": [["Ba", "8f", 0, 0.0838, 0.322], ["Ba", "8f", 0, 0.1239, 0.8363], ["Ba", "8f", 0, 0.1452, 0.5222], ["Mn", "4a", 0, 0, 0], ["Mn", "8f", 0, 0.121, 0.0928], ["Mn", "8f", 0, 0.2543, 0.6885], ["O", "8e", 0.25, 0.2399, 0.25], ["O", "8f", 0, 0.0891, 0.1841], ["O", "8f", 0, 0.1169, 0.684], ["O", "8f", 0, 0.1451, 0.9984], ["O", "16g", 0.2164, 0.2241, 0.1151], ["O", "16g", 0.2232, 0.0183, 0.069]], "relaxed_in": "r²SCAN+U (U = 1.7 eV on Mn)", "starting_structure": "a measured one from the Crystallography Open Database", "slab": {"atoms": 216, "thickness_A": 22.0, "surface_cell": {"a": 5.72, "b": 24.0, "gamma": 90.0}}}, "values": {"surface_energy_J_per_m2": null, "ionisation_energy_eV": null, "electron_affinity_eV": null}, "ground_state": {"method": "r²SCAN+U", "program": "dft", "energy_above_hull_meV_per_atom": 0, "magnetic_order": "antiferromagnetic"}, "notes_on_the_results": {"notes": ["The slab, or the cell that it's set against, may not have kept the crystal's state of spins and orbitals, since the slab has under a quarter of that cell's gap. More than 3.5 Å below the face, neighbouring atoms move 0.8 Å against each other as the slab relaxes, so it may no longer be a piece of this crystal. So its figures are unreliable, and none is given as a value.", "The remaining notes are on the crystal's structure and ground state.", "In rougher runs, whose k-points may differ, another magnetic order lies only 1.4 meV per Mn above the one that is given, and has a gap in r²SCAN+U that is about 0.3 eV narrower."], "on_the_method": {"known_error": "None applies, since it gives no value."}}, "run_times": {"this_property": ["The learned potential PET-OMat, first guess at the structure, which DFT may not use (108 atoms): 16 s on 4 vCPUs (AMD EPYC).", "The learned potential PET-OMat, screening and relaxations of candidate slabs, 6 runs: from 9 s (at most 96 atoms) to 5.0 min (at most 200 atoms, 3 faces) on 16 vCPUs (AMD EPYC), summing to 12 min.", "r²SCAN+U relaxation in a fixed cell, 8 runs (spin-polarised, cell with vacuum): from 3.7 min (108 atoms, 3 k-points, 6 steps) to 36 min (216 atoms, 4 k-points, 8 steps) on 16 vCPUs (Intel Xeon), summing to 2.0 h.", "r²SCAN+U relaxation in a fixed cell (216 atoms, 14 k-points, spin-polarised, cell with vacuum, 20 steps): 1.8 h on 32 vCPUs (Intel Xeon).", "r²SCAN+U single point, 13 runs (spin-polarised): from 56 s (108 atoms, 8 k-points) to 17 min (216 atoms, 8 k-points, cell with vacuum) on 16 vCPUs (Intel Xeon), summing to 71 min.", "r²SCAN+U single point, 2 runs (216 atoms, spin-polarised, cell with vacuum): 16 min (10 k-points) and 49 min (30 k-points) on 32 vCPUs (Intel Xeon).", "r²SCAN+U single point with band energies, 4 runs (spin-polarised): from 33 s (108 atoms, 4 k-points, bands at 1 k-point) to 35 min (216 atoms, 4 k-points, bands at 13 k-points, cell with vacuum) on 16 vCPUs (Intel Xeon), summing to 71 min.", "r²SCAN+U single point with band energies, 2 runs (216 atoms, bands at 13 k-points, spin-polarised, cell with vacuum): 27 min (10 k-points) and 54 min (30 k-points) on 32 vCPUs (Intel Xeon).", "HSE06 single point with band energies (108 atoms, 4 k-points, bands at 1 k-point, spin-polarised): 89 s on 32 vCPUs (Intel Xeon).", "HSE06 single point, 3 runs (108 atoms, spin-polarised, cell with vacuum): from 10 min (3 k-points) to 42 min (4 k-points) on 16 vCPUs (Intel Xeon), summing to 76 min.", "Together these used 230 vCPU-hours.", "These runs were for 4 cuts of its faces together."]}}